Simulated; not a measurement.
{"formula": "Rb2ThF6", "space_group": "P-62m", "property": "point defect", "of": {"defect": "interstitial H"}, "method": {"name": "DD-RSH-CAM supercell at one k-point, with the atoms held where r²SCAN left them after a search in PBEsol, and corrected for its size", "program": "VASP 6.6.1, with our DFT code for the band gap and the permittivities, and pydefect 0.10.1 for the correction", "known_error": "Hydrogen's levels were 0.13 eV from measured ones on average in eight semiconductors, though in wide gaps it came out deep where a shallow state is also seen."}, "notes": ["Charges from +1 to −1 were calculated, in a supercell of 54 atoms whose images lie 10.3 Å apart. There, at one mean-value k-point, away from Γ, VASP relaxed twelve defect structures with PBEsol, and then, with r²SCAN, the best at each charge that the defect held. A relaxation stops, often at its first step in the second functional, once it is predicted to gain under 4 meV more in the first or 8 meV in the second, and that gain is counted. One that runs out of steps may have up to 50 meV left. The size correction (after Kumagai and Oba) uses a static permittivity of 5.9 to 11.5 by axis.", "Only its likeliest places were calculated, so a lower one may have been missed. Only the nearest neighbours are listed, so longer bonds may be left out.", "The remaining notes are on the crystal's structure and ground state.", "The gap of a halide in r²SCAN is typically 25 to 35% too narrow, by our tests."], "caution": "Some of these results are doubtful; see the notes after them.", "values": {"host_band_gap_eV": 12.66, "stable_charges": [1, -1], "transition_levels": [{"charges": "+1/-1", "above_valence_band_eV": 8.86, "below_conduction_band_eV": 3.81}]}, "structure": {"cell": {"a": 6.854, "c": 3.837}, "sites": [["Rb", "2c", "1/3", "2/3", 0], ["Th", "1b", 0, 0, 0.5], ["F", "3f", 0.2201, 0, 0], ["F", "3g", 0.6657, 0, 0.5]], "relaxed_in": "r²SCAN", "starting_structure": "a measured one from the Crystallography Open Database"}, "ground_state": {"method": "r²SCAN", "program": "our DFT code", "energy_above_hull_meV_per_atom": 0, "magnetic_order": "none"}, "notes_on_the_results": {"notes": ["VASP then ran DD-RSH-CAM on three of the defect's structures and on the perfect cell, with the atoms held. Those are the states that were stable in r²SCAN or might become so, and the hybrid hasn't tested any other charge. The valence-band top is the perfect cell's highest level, moved by r²SCAN's step from its k-point to the true top, and the gap of 12.7 eV is DD-RSH-CAM's by our DFT code. These values leave out spin–orbit coupling, which narrows the ground state's gap by 0.04 eV. DD-RSH-CAM's share of exact exchange falls from 100% at short range to 44% at long range, which is the inverse of the crystal's electronic permittivity, and is half way between at 0.3 Å. Where a band edge is made of f levels, DD-RSH-CAM's gap can be far too wide. In our tests of CeO₂ and ThO₂, whose f shells are empty, it is 5.0 and 7.3 eV, where HSE06 gives 3.6 and 6.1.", "As the Fermi level rises through the gap, the defect's charge goes from +1 to −1. (+1/−1) lies 8.86 eV above the valence-band top and 3.81 eV below the conduction-band bottom. It takes more than one electron at once (negative U), and there the charge 0 lies 0.61 eV higher.", "Counting from the valence-band top, the study from r²SCAN's energies, in HSE06's gap of 8.7 eV, has (+1/−1) at 5.93 eV. That puts (+1/−1) 2.80 eV below HSE06's conduction-band bottom.", "At a charge of +1, it has 1 F at 1.02 Å, and one F atom has moved 1.1 Å towards it. At a charge of −1, it has 1 Th at 2.15 Å and 5 F at 2.32 to 2.54 Å.", "Much of the conduction-band bottom lies on Th, whose 5f levels r²SCAN misplaces, so the defect's levels are less sure than usual."]}, "run_times": {"this_property": ["Our DFT code, r²SCAN DFPT permittivity and Born charges with their ground state (9 atoms, 96 k-points, further k-points of its own for the field's response): 16 s on 4 vCPUs (AMD EPYC).", "Our DFT code, RPA@r²SCAN dielectric matrix at one q-point with its ground state (9 atoms, 2×2×2 k-mesh, 651 empty bands, 150 eV screening cutoff): 16 s on 16 vCPUs (Intel Xeon).", "Our DFT code, DD-RSH-CAM single point (9 atoms, 45 k-points): 14 s on 16 vCPUs (Intel Xeon).", "Our DFT code, DD-RSH-CAM's screened stand-in single point with band energies (9 atoms, 45 k-points, bands at 3 k-points): 50 s on 16 vCPUs (Intel Xeon).", "Our DFT code, r²SCAN single point (9 atoms, 96 k-points): 7 s on 4 vCPUs (AMD EPYC).", "Our DFT code, HSE06 single point with band energies (9 atoms, 45 k-points, bands at 3 k-points): 20 s on 16 vCPUs (AMD EPYC).", "Our DFT code, r²SCAN single point with band energies (9 atoms, 200 k-points, bands at 4 k-points): 10 s on 4 vCPUs (AMD EPYC).", "Our DFT code, r²SCAN DFPT Γ-point phonons, permittivity and Born charges with their ground state (9 atoms, 96 k-points, further k-points of its own for the field's response): 19 s on 16 vCPUs (AMD EPYC).", "pydefect, finite-size charge corrections, 14 runs: 2 to 3 s each on 4 vCPUs (AMD EPYC), summing to 30 s.", "Its runs, timed or not, include those on the perfect crystal, and the semilocal search for the defect's structures."]}}